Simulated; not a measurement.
{"material": "amorphous Zn₆₉Ga₂₂In₉ oxide", "family": "amorphous oxide semiconductors", "design": {"base": "Zn", "second": "In", "second_percent": 9, "third": "Ga", "third_percent": 22, "fourth": null, "fourth_percent": 0}, "nominal_atomic_percent": {"Ga": 10.21, "In": 4.18, "O": 53.6, "Zn": 32.02}, "method": "One cell of this glass, which learned potentials quenched from the melt and DFT then relaxed. One cell's values scatter about the glass's. Springs kept the hot anions from pairing. So fast a quench leaves more disorder than a real glass has, and the composition may really crystallise or unmix. VASP then calculated the cells in r²SCAN+rVV10 at one k-point, without spin. A cell counts as relaxed if no force is over 0.15 eV/Å. A learned potential proposes how the ions follow a strain or a field, and directions in which it slides are pinned. That can leave one cell's modulus a fifth too high. The moduli are Voigt's averages, an upper bound. Neighbours are counted within 1.32 times the cation's usual distance to its three nearest anions, and their means are over the cations. The mean bond length averages each kind of bond's median. The formation energy is from the elements' crystals and molecules, whose runs had their own cutoff and k-meshes, with no correction. The electrons' responses are plain r²SCAN's. The spectrum is of independent electrons on a finer mesh, with the empty bands raised by HSE06's shift. Tauc's line is fitted where α is 30,000 to 200,000 per cm, and no gap is given where it ends well below the cells' lowest transitions. The index is at 633 nm, from ε∞ in a finite field, with that spectrum's dispersion.", "check_against_measurements": {"summary": "Against measurements on dense films and bulk glasses of oxides and oxynitrides, this method's mean error, and its root-mean-square error in a change, were: density 1% low and 5% (45 cases); Young's modulus 18% low and 21% (29 cases); index 1% high and 3% (34 cases); dielectric constant κ 3% low and 37% (76 cases); Tauc gap 13% low and 23% (31 cases, and 1 with no value). Over amorphous materials of all sorts, they were 1% high and 2% for 50 bond lengths, and 1% high and 13% for 53 coordination numbers. No formation energy or thermal conductivity was compared.", "properties": {"density": {"bar": "met", "least_change_taken_as_resolved": "12%"}, "Young's modulus": {"bar": "missed, with an error in a change of 21% (23% among films), against a bar of 11% and 64% for predicting no change", "least_change_taken_as_resolved": "26%"}, "refractive index": {"bar": "missed, with an error in a change of 4.1% among films, against a bar of 3.5% and 19% for predicting no change", "least_change_taken_as_resolved": "7%"}, "dielectric constant κ": {"bar": "missed, with an error in a change of 37% (45% among films), against a bar of 15% and 90% for predicting no change", "least_change_taken_as_resolved": "57%"}, "mean bond length": {"bar": "missed, with an error in a change of 2.7% among films, against a bar of 2% and 22% for predicting no change", "least_change_taken_as_resolved": "4%"}, "mean coordination number": {"bar": "missed, with an error in a change of 13% (15% among films), against a bar of 10% and 69% for predicting no change", "least_change_taken_as_resolved": "17%"}}}, "atoms_in_the_cell": {"Ga": 10, "In": 4, "O": 52, "Zn": 31}, "density_g_per_cm3": 5.562, "youngs_modulus_gpa": 103.194, "mean_coordination": 4.4, "mean_bond_length_angstrom": 1.983, "formation_energy_ev_per_atom": -1.679, "bulk_modulus_gpa": 105.658, "shear_modulus_gpa": 38.585, "failures": [], "structure_from_the_learned_potential": {"cubic_cell_side_angstrom": 10.66, "positions_angstrom": {"Ga": [[4.149, 2.362, 0.217], [5.383, 6.962, 4.281], [5.566, 7.919, 8.96], [3.352, 3.398, 8.017], [3.375, 1.926, 3.098], [8.631, 6.995, 9.786], [3.013, 7.316, 2.29], [8.047, 8.848, 4.548], [7.639, 6.89, 6.805], [9.559, 0.48, 2.898]], "In": [[6.449, 3.828, 6.243], [7.947, 9.945, 8.68], [2.54, 9.051, 8.317], [6.417, 4.658, 9.703]], "O": [[9.462, 9.432, 3.572], [6.124, 9.155, 1.921], [1.892, 2.244, 7.134], [4.847, 4.081, 0.45], [6.011, 7.754, 7.107], [3.749, 10.443, 6.981], [2.4, 4.464, 9.248], [7.88, 1.187, 2.391], [4.431, 8.48, 4.731], [4.689, 0.703, 3.095], [3.009, 7.372, 6.957], [1.327, 9.488, 6.461], [5.274, 3.864, 7.954], [3.532, 1.921, 9.168], [1.434, 10.345, 9.68], [0.157, 2.552, 9.727], [4.27, 3.498, 3.427], [0.236, 0.574, 1.646], [8.691, 0.519, 10.186], [7.862, 3.337, 10.502], [7.422, 4.408, 2.764], [5.194, 5.491, 5.372], [1.796, 7.592, 3.655], [4.453, 9.31, 9.399], [7.906, 5.918, 8.387], [7.149, 7.351, 3.858], [0.272, 8.623, 1.07], [4.921, 6.232, 9.256], [9.832, 6.279, 2.862], [9.612, 8.456, 9.011], [7.117, 8.358, 9.808], [6.928, 2.287, 5.025], [5.49, 1.073, 0.106], [6.437, 0.217, 7.612], [2.718, 1.991, 1.324], [9.268, 0.217, 7.322], [2.087, 7.267, 9.423], [3.023, 4.634, 6.644], [1.425, 4.344, 4.374], [10.027, 5.765, 10.371], [8.81, 8.09, 6.089], [6.899, 10.161, 5.001], [2.134, 6.016, 1.317], [4.698, 6.462, 2.611], [7.505, 6.13, 0.492], [0.245, 5.005, 7.469], [9.645, 1.766, 4.271], [10.482, 3.626, 2.043], [8.148, 2.952, 7.498], [3.31, 9.047, 1.603], [2.048, 1.424, 4.236], [7.968, 5.322, 5.797]], "Zn": [[5.486, 4.499, 2.308], [1.461, 1.4, 8.838], [9.111, 4.566, 7.308], [8.218, 2.87, 3.548], [4.459, 6.076, 7.155], [3.406, 4.514, 4.739], [10.178, 9.234, 6.949], [4.603, 9.495, 3.118], [7.321, 1.529, 0.584], [4.812, 0.568, 8.538], [3.344, 5.695, 10.394], [1.813, 6.111, 7.863], [5.401, 9.659, 6.224], [5.027, 9.865, 0.541], [0.586, 2.66, 3.807], [6.757, 7.491, 1.532], [8.36, 5.755, 3.9], [2.419, 8.231, 5.335], [1.172, 3.827, 6.234], [0.438, 4.43, 9.445], [7.927, 1.15, 6.324], [8.871, 4.651, 1.169], [0.805, 5.243, 2.707], [8.957, 2.223, 9.137], [0.718, 2.324, 0.944], [10.214, 9.914, 10.403], [2.268, 0.614, 5.985], [0.774, 7.068, 0.12], [6.442, 0.867, 3.691], [10.637, 8.027, 2.905], [1.731, 10.032, 1.108]]}}, "structure_relaxed_by_dft": {"cubic_cell_side_angstrom": 10.623, "positions_angstrom": {"Ga": [[4.114, 2.359, 0.202], [5.375, 6.941, 4.286], [5.547, 7.901, 8.948], [3.315, 3.381, 7.97], [3.35, 1.921, 3.066], [8.593, 6.972, 9.766], [3.017, 7.279, 2.279], [8.032, 8.823, 4.543], [7.612, 6.862, 6.787], [9.53, 0.477, 2.902]], "In": [[6.416, 3.8, 6.207], [7.932, 9.908, 8.638], [2.545, 9.031, 8.307], [6.394, 4.637, 9.671]], "O": [[9.465, 9.397, 3.588], [6.127, 9.127, 1.924], [1.867, 2.243, 7.076], [4.824, 4.073, 0.447], [5.987, 7.737, 7.089], [3.742, 10.428, 6.964], [2.379, 4.443, 9.22], [7.861, 1.19, 2.386], [4.419, 8.465, 4.727], [4.684, 0.712, 2.95], [3.031, 7.366, 6.956], [1.332, 9.452, 6.456], [5.238, 3.852, 7.918], [3.492, 1.902, 9.123], [1.433, 10.308, 9.66], [0.138, 2.545, 9.654], [4.245, 3.489, 3.421], [0.235, 0.577, 1.636], [8.649, 0.507, 10.157], [7.839, 3.326, 10.452], [7.396, 4.398, 2.751], [5.172, 5.465, 5.365], [1.806, 7.529, 3.661], [4.437, 9.294, 9.382], [7.865, 5.88, 8.367], [7.139, 7.327, 3.842], [0.278, 8.596, 1.081], [4.91, 6.207, 9.235], [9.8, 6.251, 2.829], [9.592, 8.424, 8.97], [7.109, 8.339, 9.78], [6.883, 2.275, 4.979], [5.475, 1.085, 0.06], [6.433, 0.222, 7.583], [2.668, 2.002, 1.3], [9.266, 0.244, 7.31], [2.089, 7.248, 9.405], [2.978, 4.651, 6.619], [1.422, 4.307, 4.333], [9.986, 5.745, 10.352], [8.783, 8.077, 6.096], [6.88, 10.142, 4.987], [2.134, 5.967, 1.316], [4.722, 6.446, 2.588], [7.452, 6.098, 0.493], [0.228, 5.017, 7.434], [9.607, 1.748, 4.309], [10.41, 3.588, 2.044], [8.088, 2.936, 7.45], [3.311, 9.012, 1.602], [2.036, 1.362, 4.197], [7.937, 5.297, 5.772]], "Zn": [[5.472, 4.473, 2.299], [1.439, 1.384, 8.779], [9.067, 4.543, 7.301], [8.206, 2.869, 3.532], [4.453, 6.042, 7.16], [3.386, 4.518, 4.728], [10.166, 9.191, 6.976], [4.602, 9.47, 3.121], [7.3, 1.533, 0.585], [4.823, 0.59, 8.527], [3.342, 5.656, 10.365], [1.805, 6.11, 7.832], [5.388, 9.633, 6.222], [5.024, 9.855, 0.56], [0.588, 2.619, 3.769], [6.701, 7.42, 1.586], [8.351, 5.725, 3.892], [2.419, 8.198, 5.332], [1.132, 3.828, 6.194], [0.427, 4.425, 9.415], [7.934, 1.144, 6.26], [8.831, 4.646, 1.168], [0.802, 5.207, 2.676], [8.906, 2.187, 9.075], [0.682, 2.323, 0.897], [10.177, 9.894, 10.401], [2.253, 0.602, 5.959], [0.775, 7.046, 0.126], [6.397, 0.872, 3.666], [10.62, 7.994, 2.911], [1.747, 10.022, 1.117]]}}, "run_times": ["melt and quench on the learned potential PET-MAD-S 1.6 (with VASP's single points, to correct its pressure), 6 runs (97 to 99 atoms): 2,447 to 3,721 s each on 16 vCPUs (AMD EPYC, Intel Xeon).", "r²SCAN+rVV10 relaxation in VASP, 6 runs (97 to 99 atoms): 925 to 1,549 s each on 16 vCPUs (AMD EPYC).", "r²SCAN response to a field in VASP, 4 runs (97 to 99 atoms): 2,193 to 3,010 s each on 16 vCPUs (AMD EPYC, Intel Xeon).", "r²SCAN+rVV10 force constants in VASP, 4 runs (97 to 99 atoms): 1,840 to 3,090 s each on 16 vCPUs (AMD EPYC).", "r²SCAN+rVV10 elastic constants in VASP, 6 runs (97 to 99 atoms): 1,930 to 4,765 s each on 16 vCPUs (AMD EPYC, Intel Xeon).", "HSE06 levels in VASP, 4 runs (97 to 99 atoms): 331 to 505 s each on 16 vCPUs (AMD EPYC, Intel Xeon).", "r²SCAN optical spectrum in VASP, 4 runs (97 to 99 atoms): 1,382 to 2,488 s each on 16 vCPUs (AMD EPYC)."]}